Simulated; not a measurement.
{"formula": "Zr3Rh2AuZn3", "space_group": "P-62m", "property": "Bader charges", "method": {"name": "r²SCAN, with Bader's analysis of the density", "program": "our DFT code", "known_error": "In our tests on over 100 crystals, our DFT code's and VASP's mean charges of an element differed by 0.01 e in the median, and by about 0.3 e at most, in perchlorates, where our DFT code's match a calculation with all the electrons."}, "notes": ["A Bader charge is not an oxidation state: in a salt it's usually smaller, and in an alloy it also counts how the atoms share the space.", "Our own script averages the atoms' charges, and gives any maximum of the density on a bond between two like atoms of a non-metal or metalloid to those atoms.", "Electrons between the atoms, as in an electride, count as an atom's unless the density has a maximum there.", "The values leave out spin–orbit coupling."], "values": {"mean_charges_e": {"Zr": 1.62, "Rh": -1.65, "Au": -1.27, "Zn": -0.09}, "mean_basin_volumes_Å3": {"Zr": 14.2, "Rh": 22.2, "Au": 22.8, "Zn": 14.9}}, "structure": {"cell": {"a": 7.272, "c": 3.376}, "sites": [["Zr", "3f", 0.4054, 0, 0], ["Rh", "2d", "1/3", "2/3", 0.5], ["Au", "1a", 0, 0, 0], ["Zn", "3g", 0.7258, 0, 0.5]], "relaxed_in": "r²SCAN", "starting_structure": "a calculated one from the Open Quantum Materials Database"}, "ground_state": {"method": "r²SCAN", "program": "our DFT code", "energy_above_hull_meV_per_atom": 15, "magnetic_order": "none"}, "run_times": {"this_property": ["Our DFT code, r²SCAN single point with Bader charges (9 atoms, 735 k-points): 39 s on 4 vCPUs (AMD EPYC)."]}}